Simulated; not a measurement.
{"formula": "C6H18I2N2", "space_group": "P2_1/c", "property": "electric field gradients and quadrupole couplings", "method": {"name": "r²SCAN+rVV10", "program": "dft", "known_error": "In our tests on 74 crystals, 83 quadrupole couplings of various elements lay typically 10% from the measured ones, and within 25% four times in five, though small ones can be far off."}, "notes": ["The gradients are for atoms at rest. Vzz is the tensor's principal value of largest size. A coupling is the size of eQVzz/h, for the isotope's tabulated quadrupole moment Q (Stone, IAEA, INDC(NDS)-0833, 2021). A site's number counts its element's sites in the structure's order.", "Spin–orbit coupling is left out, which can move the gradients at and beside I. In our tests it moved some heavy elements' by next to nothing, and Bi's in Bi₂Se₃ by over half.", "Our tests had no ²H, and no ¹⁴N in a molecule. Where water or a CH₃, NH₃ or NH₄ group turns, a measured coupling is an average, and can be far smaller.", "The remaining notes are on the crystal's structure and ground state.", "In a crystal of molecules, the gap in r²SCAN+rVV10 was typically 35 to 45% narrower than by G₀W₀ in our tests.", "With spin–orbit coupling a gap in r²SCAN+rVV10 is usually too narrow, so it needn't be nearer the real one than the gap without."], "structure": {"cell": {"a": 4.779, "b": 12.565, "c": 9.756, "beta": 90.5}, "sites": [["C", "4e", 0.0291, 0.0581, 0.3192], ["C", "4e", 0.0768, 0.0195, 0.0638], ["C", "4e", 0.1056, 0.5135, 0.3094], ["H", "4e", 0.1015, 0.5438, 0.0916], ["H", "4e", 0.1215, 0.7139, 0.2067], ["H", "4e", 0.1476, 0.1014, 0.0462], ["H", "4e", 0.1533, 0.2035, 0.4017], ["H", "4e", 0.1598, 0.0694, 0.7874], ["H", "4e", 0.2, 0.199, 0.2334], ["H", "4e", 0.2356, 0.0239, 0.3387], ["H", "4e", 0.2659, 0.5285, 0.5802], ["H", "4e", 0.3041, 0.5549, 0.3287], ["N", "4e", 0.0661, 0.1762, 0.311], ["I", "4e", 0.4448, 0.7035, 0.9165]], "relaxed_in": "r²SCAN+rVV10", "starting_structure": "a measured one from the Crystallography Open Database"}, "values": {"sites": {"C1": {"Vzz_1e21_V_per_m2": 4.3, "asymmetry": 0.12}, "C2": {"Vzz_1e21_V_per_m2": -0.48, "asymmetry": 0.57}, "C3": {"Vzz_1e21_V_per_m2": 0.77, "asymmetry": 0.72}, "H1": {"Vzz_1e21_V_per_m2": 2.67, "asymmetry": 0.06, "isotope": "2H", "quadrupole_coupling_size_MHz": 0.185, "highest_NQR_line_MHz": 0.141}, "H2": {"Vzz_1e21_V_per_m2": 3.02, "asymmetry": 0.04, "isotope": "2H", "quadrupole_coupling_size_MHz": 0.209, "highest_NQR_line_MHz": 0.159}, "H3": {"Vzz_1e21_V_per_m2": 2.66, "asymmetry": 0.06, "isotope": "2H", "quadrupole_coupling_size_MHz": 0.184, "highest_NQR_line_MHz": 0.14}, "H4": {"Vzz_1e21_V_per_m2": 2.85, "asymmetry": 0.03, "isotope": "2H", "quadrupole_coupling_size_MHz": 0.197, "highest_NQR_line_MHz": 0.149}, "H5": {"Vzz_1e21_V_per_m2": 2.71, "asymmetry": 0.04, "isotope": "2H", "quadrupole_coupling_size_MHz": 0.187, "highest_NQR_line_MHz": 0.142}, "H6": {"Vzz_1e21_V_per_m2": 2.74, "asymmetry": 0.02, "isotope": "2H", "quadrupole_coupling_size_MHz": 0.19, "highest_NQR_line_MHz": 0.143}, "H7": {"Vzz_1e21_V_per_m2": 2.64, "asymmetry": 0.07, "isotope": "2H", "quadrupole_coupling_size_MHz": 0.183, "highest_NQR_line_MHz": 0.14}, "H8": {"Vzz_1e21_V_per_m2": 2.68, "asymmetry": 0.03, "isotope": "2H", "quadrupole_coupling_size_MHz": 0.185, "highest_NQR_line_MHz": 0.14}, "H9": {"Vzz_1e21_V_per_m2": 2.68, "asymmetry": 0.04, "isotope": "2H", "quadrupole_coupling_size_MHz": 0.185, "highest_NQR_line_MHz": 0.141}, "N": {"Vzz_1e21_V_per_m2": 1.27, "asymmetry": 0.32, "isotope": "14N", "quadrupole_coupling_size_MHz": 0.629, "highest_NQR_line_MHz": 0.522}, "I": {"Vzz_1e21_V_per_m2": -8.21, "asymmetry": 0.44, "Vzz_axis": "at 88° to the line to its nearest atom, an H", "isotope": "127I", "quadrupole_coupling_size_MHz": 137, "highest_NQR_line_MHz": 39.6}}}, "ground_state": {"method": "r²SCAN+rVV10", "program": "dft", "energy_above_hull_meV_per_atom": 54, "magnetic_order": "none"}, "notes_on_the_results": {"notes": ["By Löwdin's projections, I's p orbital along the axis of Vzz holds 1.94 electrons, and the two across it 1.88 each on average. These counts move charge from anions to cations, so they compare only between sites with like neighbours, and to about 0.03 electron. In our tests an imbalance of under 0.2 electron followed the gradient poorly."]}, "run_times": {"this_property": ["r²SCAN+rVV10 single point with electric field gradients (56 atoms, 64 k-points): 17 s on 16 vCPUs (Intel Xeon).", "r²SCAN+rVV10 single point (56 atoms, 64 k-points): 35 s on 16 vCPUs (Intel Xeon).", "Together these used 14 vCPU-minutes."]}}